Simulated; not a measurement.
{"material": "amorphous SiO₂/largely crystalline HfO₂ with an oxide layer of 75% Ta and 25% Pm", "family": "dipole layers between amorphous silica and largely crystalline hafnia", "design": {"dopant": "Pm", "codopant": "Ta", "share": 75}, "added_cations_1e14_per_cm2": {"Pm": 1.81, "Ta": 5.44}, "method": "Learned potentials made this structure. NEP89 quenched the two films, and PET-MAD relaxed them, and then, with every mass set to 25 u, melted the middle of the stack at 5000 K, held it at 3200 K for 4.5 ps, cooled it to 1400 K in 9 ps and then to 100 K, and relaxed it. r²SCAN in our DFT code at 500 eV (PAW, Γ point, dipole correction) then relaxed it for up to 12 steps, towards 0.12 eV/Å. Atoms tagged 0 stayed where the potentials put them, and those tagged 2 moved as one body. The undoped stacks' and crystalline oxides' values were calculated beforehand in our DFT code, with the same PAW files. A threshold shift is the vacuum step of a blank, which is the same stack with a layer of HfO₂, less this stack's. The learned potential is poor for open 4f shells, so it melted La in place of Pm, and only the DFT relaxation tells the two apart. There Pm is trivalent, with its 4f electrons held in the core, so their levels are left out of the gap.", "check_against_measurements": "This method missed its check: for six elements, differences between mean shifts were 0.32 V off, where 0.25 was allowed and predicting no change gives 0.44. That supports a large change's direction, and not its size. The other quantities are unchecked. No measured shift was compared for Pm.", "limits": "There is no silicon channel, gate metal or fixed charge, and the layer was put at the interface by hand. The potentials have no explicit long-range electrostatics. PET-MAD's energies favour large dipoles more than r²SCAN's do, so it probably exaggerates differences between layers. The slab's free faces can set its gap. The melt's height is fixed by an assumed volume for each oxide, which the added thickness mostly repeats.", "note": "This is one small glass. Its step scatters from glass to glass by 0.6 to 1.2 V, depending on the layer, so only the mean of many is a prediction. A state's shares are as our DFT code divides it among the atoms, and another division would give other shares.", "caution": "Some of these results are doubtful; see the notes after them.", "zero_of_the_shifts": "The blank only adds HfO₂ to HfO₂, which should shift nothing, yet its vacuum step lies 0.26 ± 0.05 V from that of the stack with no layer, for an unknown cause. So the zero of these shifts is unsure by about that much, and those from the blank were mostly more negative than the measured ones. This layer's mean shift is negative from the blank and positive from the stack with no layer, so the calculation doesn't show which way it moves a threshold.", "threshold_shift_of_all_cells_V": {"mean": -0.23, "standard_error": 0.068, "cells": 128, "mean_from_the_stack_with_no_layer": 0.035}, "r2SCAN": {"vacuum_step_hafnia_less_silica_eV": -1.495, "slab_gap_eV": 3.837, "highest_filled_state_shares": {"O": 0.95, "Si": 0.01, "Hf": 0.02, "Ta": 0.02, "Pm": 0.0}, "lowest_empty_state_shares": {"O": 0.39, "Si": 0.0, "Hf": 0.59, "Ta": 0.02, "Pm": 0.0}, "threshold_shift_V": 0.078, "largest_force_left_eV_per_angstrom": 0.095, "dopants": {"Pm": {"effective_coordination_number": 6.47, "oxygen_bond_angstrom": 2.414, "share_of_its_oxygens_on_Si": 0.14, "share_of_its_oxygens_on_Hf": 0.79}, "Ta": {"effective_coordination_number": 4.69, "oxygen_bond_angstrom": 1.931, "share_of_its_oxygens_on_Si": 0.32, "share_of_its_oxygens_on_Hf": 0.44}}, "Si_O_Si_bridges": 43, "oxygens_on_one_Si": 11, "O_O_bonds": 0}, "structure_from_the_learned_potentials": {"cell_angstrom": [10.5, 10.5, 30.0], "elements": "O O O O O O Si O O O O O Si Si O O Si O O Si O O Si Si O O O Si O Si Si O O O O O Si O O O Si O O Si Si Si O Si Si Si Si Si O O Si Si O O O O O Si O O Si O O O O O O O Hf O Hf Hf O Hf Hf Hf O Hf O O O O O O O Hf Hf O Hf Hf O O O O Hf O O O Hf O O O O Hf O O O O O Hf O O O Hf Hf Hf O Hf O O O Hf Hf O O O O O O O O O O Hf Hf O O O Hf O O O O O O Ta O Ta Ta Pm O Ta O O O O O O O O O Ta O Pm Ta O", "tags": "11011101000011110100001111110101011001101010001011111001111110011000000121112121222212212121211121221121211211122111211112222122112212222121112211111111111111111111111111", "positions_angstrom": [[0.188, 3.406, 15.851], [2.955, 9.877, 12.948], [5.738, 10.232, 6.422], [0.773, 8.793, 16.979], [1.838, 5.244, 11.627], [4.531, 0.591, 10.706], [6.43, 6.566, 7.65], [4.087, 3.639, 12.319], [1.25, 0.537, 7.535], [0.655, 1.933, 5.415], [3.642, 8.702, 6.86], [6.142, 5.999, 9.172], [9.525, 4.666, 15.807], [5.301, 7.177, 10.035], [10.067, 1.295, 9.197], [5.919, 8.684, 10.238], [0.728, 7.141, 8.051], [2.287, 1.882, 9.551], [9.621, 7.134, 5.505], [8.644, 1.46, 8.389], [10.139, 5.967, 7.809], [3.02, 0.403, 5.742], [5.684, 3.53, 12.74], [9.682, 0.94, 12.859], [5.416, 7.467, 13.996], [9.032, 1.92, 11.719], [10.068, 6.557, 12.044], [2.757, 4.52, 12.8], [0.461, 9.756, 5.309], [4.894, 6.291, 13.032], [0.999, 1.764, 8.572], [6.576, 3.153, 11.447], [2.16, 6.698, 7.399], [0.892, 7.028, 9.688], [7.091, 0.498, 10.928], [4.944, 6.432, 6.936], [1.363, 0.512, 5.919], [7.808, 2.441, 9.36], [0.198, 7.817, 14.372], [7.773, 0.113, 8.163], [3.258, 0.563, 9.718], [8.379, 9.39, 5.993], [2.2, 6.263, 16.34], [7.14, 9.61, 7.05], [4.124, 10.233, 6.8], [3.674, 7.267, 7.571], [8.232, 1.149, 16.391], [10.28, 2.947, 6.4], [1.008, 6.648, 11.267], [9.74, 6.672, 13.641], [1.726, 9.58, 11.906], [7.621, 2.034, 10.919], [0.136, 1.84, 13.765], [0.056, 8.493, 7.456], [9.87, 8.713, 6.003], [5.778, 10.097, 11.046], [0.247, 10.28, 12.262], [1.702, 7.956, 11.933], [6.207, 2.468, 13.836], [9.297, 7.704, 18.798], [1.92, 1.461, 15.681], [9.252, 5.818, 6.452], [8.962, 2.128, 6.938], [4.885, 6.618, 11.467], [1.126, 2.552, 14.782], [9.746, 4.379, 5.809], [3.961, 7.389, 9.166], [6.796, 8.162, 7.713], [7.65, 5.815, 6.858], [4.055, 0.388, 8.293], [0.745, 3.134, 7.715], [2.214, 9.991, 10.383], [5.232, 6.722, 23.16], [10.487, 5.544, 19.599], [3.737, 1.35, 16.556], [8.598, 5.722, 18.516], [5.231, 2.838, 24.634], [7.339, 8.347, 20.493], [3.481, 4.134, 24.264], [10.389, 0.347, 20.308], [1.732, 2.839, 24.636], [6.983, 9.385, 24.261], [10.482, 0.355, 22.875], [6.982, 2.884, 22.679], [5.606, 9.702, 12.586], [5.234, 8.09, 24.631], [5.231, 0.03, 24.686], [5.473, 7.512, 16.491], [3.48, 2.883, 22.679], [3.658, 5.692, 20.29], [3.482, 9.384, 24.261], [9.048, 9.399, 20.766], [6.979, 4.134, 24.264], [10.467, 3.604, 20.634], [10.168, 5.296, 14.361], [1.48, 1.648, 21.064], [3.482, 0.356, 22.872], [7.082, 1.791, 19.185], [8.73, 6.72, 23.162], [10.485, 8.135, 22.675], [3.449, 0.277, 20.06], [9.112, 1.756, 21.022], [10.482, 9.382, 24.262], [4.454, 0.746, 14.778], [3.483, 5.607, 22.874], [3.43, 5.826, 13.527], [5.752, 2.144, 16.514], [1.731, 6.72, 23.159], [3.712, 7.717, 19.045], [8.634, 6.824, 21.101], [6.462, 4.312, 18.638], [8.732, 8.089, 24.632], [8.731, 0.031, 24.691], [8.758, 2.092, 18.105], [2.13, 4.071, 20.279], [3.889, 5.119, 18.375], [10.483, 2.882, 22.682], [5.462, 0.488, 19.276], [10.471, 7.558, 20.444], [3.373, 2.392, 20.526], [8.196, 7.096, 13.966], [5.233, 1.471, 23.161], [3.483, 8.134, 22.677], [1.731, 5.28, 24.687], [5.231, 5.28, 24.688], [6.664, 3.33, 20.489], [1.732, 1.47, 23.163], [8.733, 2.84, 24.636], [7.967, 4.762, 15.201], [4.788, 4.07, 20.739], [8.728, 5.28, 24.69], [6.98, 5.606, 22.874], [1.968, 6.863, 21.003], [6.985, 8.135, 22.676], [1.731, 8.089, 24.63], [6.984, 0.358, 22.873], [1.733, 0.03, 24.689], [3.296, 8.871, 20.661], [10.481, 4.134, 24.265], [1.24, 9.244, 20.349], [5.037, 6.805, 21.144], [6.654, 7.046, 19.036], [8.734, 1.472, 23.164], [10.479, 5.607, 22.876], [0.106, 2.661, 18.928], [9.712, 0.295, 18.449], [3.197, 8.735, 15.288], [6.377, 9.82, 15.191], [5.547, 5.054, 15.939], [5.374, 8.217, 18.108], [4.541, 10.094, 17.642], [6.898, 6.341, 15.252], [5.093, 3.97, 17.326], [1.571, 4.548, 17.694], [5.993, 5.084, 13.257], [6.884, 1.089, 15.028], [4.229, 2.193, 18.631], [5.441, 9.301, 20.485], [8.384, 0.55, 13.805], [3.381, 3.342, 16.557], [7.86, 6.896, 16.726], [10.082, 5.784, 16.919], [5.344, 1.662, 21.059], [8.505, 4.174, 20.169], [6.914, 9.513, 18.52], [4.5, 9.499, 14.097], [2.002, 3.581, 13.862], [8.951, 9.122, 16.945], [1.597, 7.827, 15.693], [8.74, 3.929, 17.32]]}, "structure_after_r2SCAN": {"cell_angstrom": [10.5, 10.5, 30.0], "elements": "O O O O O O Si O O O O O Si Si O O Si O O Si O O Si Si O O O Si O Si Si O O O O O Si O O O Si O O Si Si Si O Si Si Si Si Si O O Si Si O O O O O Si O O Si O O O O O O O Hf O Hf Hf O Hf Hf Hf O Hf O O O O O O O Hf Hf O Hf Hf O O O O Hf O O O Hf O O O O Hf O O O O O Hf O O O Hf Hf Hf O Hf O O O Hf Hf O O O O O O O O O O Hf Hf O O O Hf O O O O O O Ta O Ta Ta Pm O Ta O O O O O O O O O Ta O Pm Ta O", "tags": "11011101000011110100001111110101011001101010001011111001111110011000000121112121222212212121211121221121211211122111211112222122112212222121112211111111111111111111111111", "positions_angstrom": [[0.314, 3.532, 15.905], [3.002, 9.92, 12.98], [5.738, 10.232, 6.422], [0.707, 8.943, 16.905], [1.905, 5.319, 11.608], [4.564, 0.642, 10.696], [6.43, 6.566, 7.65], [4.133, 3.694, 12.303], [1.25, 0.537, 7.535], [0.655, 1.933, 5.415], [3.642, 8.702, 6.86], [6.142, 5.999, 9.172], [9.591, 4.765, 15.826], [5.312, 7.202, 10.031], [10.07, 1.283, 9.189], [5.911, 8.722, 10.228], [0.728, 7.141, 8.051], [2.299, 1.906, 9.531], [9.621, 7.134, 5.505], [8.644, 1.46, 8.389], [10.139, 5.967, 7.809], [3.02, 0.403, 5.742], [5.73, 3.587, 12.717], [9.712, 1.029, 12.892], [5.463, 7.522, 13.995], [9.068, 1.966, 11.716], [10.112, 6.586, 12.023], [2.81, 4.584, 12.779], [0.461, 9.756, 5.309], [4.946, 6.334, 13.038], [0.999, 1.764, 8.572], [6.617, 3.199, 11.426], [2.16, 6.698, 7.399], [0.902, 7.062, 9.679], [7.12, 0.531, 10.932], [4.944, 6.432, 6.936], [1.363, 0.512, 5.919], [7.829, 2.459, 9.352], [0.27, 7.855, 14.309], [7.773, 0.113, 8.163], [3.281, 0.598, 9.721], [8.379, 9.39, 5.993], [2.203, 6.41, 16.406], [7.14, 9.61, 7.05], [4.124, 10.233, 6.8], [3.674, 7.267, 7.571], [8.215, 1.224, 16.422], [10.28, 2.947, 6.4], [1.051, 6.706, 11.257], [9.788, 6.719, 13.616], [1.766, 9.646, 11.942], [7.654, 2.067, 10.916], [0.089, 1.971, 13.84], [0.056, 8.493, 7.456], [9.87, 8.713, 6.003], [5.799, 10.134, 11.046], [0.315, 10.385, 12.335], [1.723, 8.024, 11.918], [6.241, 2.528, 13.817], [9.336, 7.881, 18.803], [2.007, 1.528, 15.608], [9.252, 5.818, 6.452], [8.962, 2.128, 6.938], [4.9, 6.67, 11.476], [1.176, 2.651, 14.786], [9.746, 4.379, 5.809], [3.961, 7.389, 9.166], [6.796, 8.162, 7.713], [7.65, 5.815, 6.858], [4.055, 0.388, 8.293], [0.745, 3.134, 7.715], [2.241, 10.048, 10.416], [5.294, 6.914, 23.146], [10.563, 5.714, 19.569], [3.794, 1.46, 16.549], [8.682, 5.891, 18.482], [5.293, 3.03, 24.62], [7.407, 8.504, 20.476], [3.543, 4.326, 24.25], [10.451, 0.494, 20.321], [1.794, 3.031, 24.622], [7.045, 9.577, 24.247], [10.544, 0.548, 22.861], [7.043, 3.077, 22.665], [5.63, 9.755, 12.592], [5.296, 8.282, 24.617], [5.293, 0.223, 24.672], [5.533, 7.637, 16.486], [3.542, 3.076, 22.665], [3.712, 5.855, 20.262], [3.544, 9.577, 24.247], [9.103, 9.573, 20.772], [7.041, 4.326, 24.249], [10.532, 3.774, 20.597], [10.206, 5.35, 14.36], [1.538, 1.824, 21.05], [3.544, 0.549, 22.858], [7.148, 1.95, 19.178], [8.792, 6.913, 23.147], [10.547, 8.327, 22.661], [3.519, 0.435, 20.046], [9.188, 1.946, 21.0], [10.544, 9.574, 24.248], [4.586, 0.801, 14.802], [3.545, 5.799, 22.86], [3.483, 5.868, 13.543], [5.755, 2.3, 16.485], [1.793, 6.913, 23.145], [3.77, 7.896, 19.025], [8.706, 6.996, 21.098], [6.475, 4.437, 18.6], [8.794, 8.282, 24.618], [8.793, 0.223, 24.676], [8.813, 2.23, 18.093], [2.186, 4.232, 20.214], [3.903, 5.283, 18.35], [10.544, 3.074, 22.667], [5.534, 0.646, 19.27], [10.539, 7.72, 20.427], [3.433, 2.548, 20.498], [8.244, 7.163, 13.914], [5.295, 1.663, 23.147], [3.545, 8.326, 22.663], [1.793, 5.472, 24.672], [5.293, 5.473, 24.674], [6.719, 3.503, 20.456], [1.793, 1.663, 23.149], [8.795, 3.032, 24.622], [8.018, 4.899, 15.24], [4.843, 4.241, 20.716], [8.79, 5.472, 24.676], [7.042, 5.799, 22.86], [2.032, 7.033, 20.996], [7.047, 8.327, 22.662], [1.793, 8.281, 24.616], [7.046, 0.551, 22.859], [1.794, 0.222, 24.675], [3.372, 9.031, 20.648], [10.542, 4.327, 24.251], [1.301, 9.41, 20.34], [5.074, 6.991, 21.128], [6.721, 7.19, 19.019], [8.796, 1.664, 23.15], [10.541, 5.799, 22.862], [0.17, 2.863, 18.886], [9.774, 0.456, 18.461], [3.22, 8.838, 15.32], [6.462, 9.847, 15.199], [5.584, 5.196, 15.914], [5.435, 8.359, 18.093], [4.624, 10.245, 17.638], [6.975, 6.48, 15.252], [5.103, 4.114, 17.297], [1.619, 4.685, 17.706], [6.05, 5.135, 13.229], [6.893, 1.143, 15.016], [4.302, 2.337, 18.623], [5.51, 9.464, 20.479], [8.4, 0.623, 13.811], [3.358, 3.454, 16.605], [7.961, 7.103, 16.688], [10.155, 5.896, 16.922], [5.406, 1.836, 21.045], [8.554, 4.355, 20.131], [6.988, 9.66, 18.523], [4.552, 9.536, 14.126], [2.031, 3.641, 13.816], [8.95, 9.317, 17.024], [1.593, 7.937, 15.691], [8.794, 4.05, 17.304]]}, "notes_on_the_results": {"known_limit": "Where our DFT code holds a lanthanide's 4f shell in the core, it uses pslibrary's PAW files with an added f projector. That projector was set by agreement with VASP, so a repeat in VASP isn't wholly independent. "}, "run_times": ["melt and quench of 2 cells with the learned potential PET-MAD, 64 runs (170 atoms): 2,063 to 6,745 s each on 4 vCPUs (AMD EPYC, Intel Xeon).", "r²SCAN relaxation in our DFT code, 128 runs (170 atoms): 132 to 729 s each on 16 vCPUs (AMD EPYC, Intel Xeon).", "HSE06 single point in our DFT code, 4 runs (170 atoms): 686 to 1,830 s each on 16 vCPUs (AMD EPYC, Intel Xeon)."]}